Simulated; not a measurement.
{"formula": "AuP2O6", "space_group": "C2/c", "property": "Mössbauer parameters", "of": {"nucleus": "197Au"}, "method": {"name": "r²SCAN", "program": "dft", "known_error": "Those of linear gold(I) were 11 to 38% too small, and those of square-planar gold(III) up to 1.9 mm/s off, most of all where the measured one is near zero. These runs use the DFT code's usual PAW data, as the ground state did."}, "notes": ["The hyperfine field rests on the calculated magnetic order, leaves out its orbital and dipolar parts, which can be as large, and isn't given as a value. It has hardly been tested at this nucleus, and may be several times off.", "Spin–orbit coupling is left out, which can move the gradients at and beside Au. In our tests it moved some heavy elements' by next to nothing, and Bi's in Bi₂Se₃ by over half.", "The gradients are those of the magnetic state, whose order, uneven filling of the orbitals or slight distortion can give a site a gradient or an asymmetry that the structure's symmetry forbids.", "The line was fitted to shifts from −1.47 to +2.45 mm/s, so one outside that range may be further off.", "The remaining notes are on the crystal's structure and ground state.", "r²SCAN can choose the wrong magnetic order, or give one to a crystal that really has none."], "caution": "The crystal's structure or ground state is in some doubt; see the notes after the results.", "structure": {"cell": {"a": 9.276, "b": 12.212, "c": 4.6, "beta": 96.28}, "sites": [["Au", "4e", 0, 0.2195, 0.25], ["P", "8f", 0.2243, 0.4258, 0.451], ["O", "8f", 0.1163, 0.0946, 0.4956], ["O", "8f", 0.1213, 0.3373, 0.515], ["O", "8f", 0.1838, 0.4658, 0.1233]], "relaxed_in": "r²SCAN", "starting_structure": "a calculated one from the Alexandria database"}, "values": {"sites": {"Au": {"isomer_shift_mm_per_s": null, "quadrupole_splitting_mm_per_s": 1.57, "Vzz_1e21_V_per_m2": 14.7, "asymmetry": 0.1, "Vzz_axis": "at 87° to its shortest bond (to O)", "contact_hyperfine_field_T": null}}}, "ground_state": {"method": "r²SCAN", "program": "dft", "energy_above_hull_meV_per_atom": 40, "magnetic_order": "antiferromagnetic"}, "notes_on_the_results": {"notes": ["The parameters are for atoms at rest. Velocities are for the γ ray of 77.3 keV. The splitting has the sign of eQVzz, for the ground level's tabulated quadrupole moment Q of +547 mb (Stone, IAEA, INDC(NDS)-0833, 2021).", "At Au the isomer shift comes out as −3.73 mm/s.", "At Au the calculation gives a contact hyperfine field of size 153.7 T.", "By Löwdin's projections in the DFT code, Au's d orbitals hold 9.25 electrons, and dxy + dx²−y² − (dxz + dyz)/2 − dz² is −0.50, with z along the axis of Vzz. These counts move charge from anions to cations, so they compare only between sites with like neighbours, and to about 0.03 electron. A positive imbalance makes Vzz more positive, but uneven p orbitals, which aren't counted, often outweigh it.", "The isomer shift is against a source in Pt, from the density at the nucleus by a straight line that is fitted to the measured shifts of 12 sites. It misses those by nearly a fifth of their range, so the shift isn't given as a value.", "The remaining notes are on the crystal's structure and ground state.", "Without a U, the gap in r²SCAN of a compound with moments on an open d shell can be several times too narrow."]}, "run_times": {"this_property": ["r²SCAN single point with electric field gradients (18 atoms, 144 k-points, spin-polarised): 3.8 min on 4 vCPUs (Intel Xeon).", "r²SCAN single point (18 atoms, 144 k-points, spin-polarised): 37 s on 16 vCPUs (AMD EPYC).", "Together these used 25 vCPU-minutes."]}}